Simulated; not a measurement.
{"formula": "Ba2AuSnSe5", "space_group": "Cmc2_1", "property": "a calculation that gave no result", "of": {"calculation": "HSE06 with spin–orbit coupling"}, "method": {"name": "HSE06 with spin–orbit coupling, for the crystal as relaxed in r²SCAN+rVV10", "program": "dft"}, "structure": {"cell": {"a": 4.103, "b": 19.669, "c": 12.68}, "sites": [["Ba", "4a", 0, 0.1204, 0], ["Ba", "4a", 0, 0.1228, 0.3962], ["Au", "4a", 0, 0.4557, 0.1155], ["Sn", "4a", 0, 0.2179, 0.698], ["Se", "4a", 0, 0.0782, 0.7184], ["Se", "4a", 0, 0.286, 0.0505], ["Se", "4a", 0, 0.2883, 0.3442], ["Se", "4a", 0, 0.3521, 0.6981], ["Se", "4a", 0, 0.4984, 0.4354]], "relaxed_in": "r²SCAN+rVV10", "starting_structure": "a calculated one from the Alexandria database"}, "ground_state": {"method": "r²SCAN+rVV10", "program": "dft", "energy_above_hull_meV_per_atom": 94, "magnetic_order": "none"}, "notes_on_the_results": {"notes": ["The run with spin–orbit coupling didn't finish."]}, "run_times": {"this_calculation": ["r²SCAN+SOC single point with band energies (18 atoms, 81 k-points, with a search for the band edges): 52 min on 16 vCPUs (Intel Xeon).", "HSE06+SOC single point with band energies, unfinished (18 atoms, 60 k-points, bands at 3 k-points): 15 h on 32 vCPUs (AMD EPYC).", "Together these used 494 vCPU-hours."]}}